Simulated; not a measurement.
{"formula": "SrBi2Ta2O9", "space_group": "Cmc2_1", "property": "Bader charges", "method": {"name": "r²SCAN+rVV10, with Bader's analysis of the density", "program": "our DFT code", "known_error": "In our tests on over 100 crystals, our DFT code's and VASP's mean charges of an element differed by 0.01 e in the median, and by about 0.3 e at most, in perchlorates, where our DFT code's match a calculation with all the electrons."}, "notes": ["Sites are numbered by element in the order of the structure's list, and are given only where an element's atoms differ by 0.05 e or more.", "A Bader charge is not an oxidation state: in a salt it's usually smaller, and in an alloy it also counts how the atoms share the space.", "Our own script averages the atoms' charges, and gives any maximum of the density on a bond between two like atoms of a non-metal or metalloid to those atoms.", "The values leave out spin–orbit coupling.", "The remaining notes are on the crystal's structure and ground state.", "A crystal with this formula and space group has been made, but this one began from another, predicted structure, and needn't have the same arrangement of atoms.", "Without spin–orbit coupling, a wide gap in r²SCAN+rVV10 of an oxide of Bi is typically within about 10% of the measured edge of absorption.", "With spin–orbit coupling a gap in r²SCAN+rVV10 is usually too narrow, so it needn't be nearer the real one than the gap without."], "structure": {"cell": {"a": 30.001, "b": 5.529, "c": 5.512}, "sites": [["Sr", "4a", 0, 0.2452, 0], ["Bi", "8b", 0.1978, 0.2712, 0.4362], ["Ta", "8b", 0.0691, 0.2536, 0.4998], ["O", "4a", 0, 0.2088, 0.4981], ["O", "8b", 0.0556, 0.499, 0.7497], ["O", "8b", 0.0685, 0.0012, 0.2477], ["O", "8b", 0.131, 0.3241, 0.4983], ["O", "8b", 0.2154, 0.39, 0.7851]], "relaxed_in": "r²SCAN+rVV10", "starting_structure": "a calculated one from the Alexandria database"}, "values": {"mean_charges_e": {"Sr": 1.62, "Bi": 1.86, "Ta": 3.06, "O": -1.27}, "charges_of_unlike_sites_e": {"O1": -1.38, "O2": -1.31, "O3": -1.29, "O4": -1.21, "O5": -1.22}, "mean_basin_volumes_Å3": {"Sr": 14.8, "Bi": 25.2, "Ta": 9.0, "O": 15.6}}, "ground_state": {"method": "r²SCAN+rVV10", "program": "our DFT code", "energy_above_hull_meV_per_atom": 120, "magnetic_order": "none"}, "notes_on_the_results": {"notes": ["The basins leave out 2% of the cell, where the density is under 0.001 electrons per bohr³.", "The remaining notes are on the crystal's structure and ground state.", "The crystal lies 120 meV per atom above another structure of this formula, a measured one (COD 1525918) in space group Cmc2_1 too but with its atoms arranged differently."]}, "run_times": {"this_property": ["Our DFT code, r²SCAN+rVV10 single point with Bader charges (28 atoms, 96 k-points): 36 s on 16 vCPUs (AMD EPYC)."]}}